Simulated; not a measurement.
{"formula": "CsAu3Se2", "space_group": "P-3m1", "property": "Seebeck coefficient against doping and temperature", "of": {"carriers": "holes"}, "method": {"name": "Boltzmann equation at a constant relaxation time, on r²SCAN's bands with spin–orbit coupling and without rVV10", "program": "The DFT code and BoltzTraP2 26.3.1", "known_error": "In our only tests with gaps over 1 eV in r²SCAN, on three oxides and TiCoSb, whose gaps reach 2.2 eV, it fell short of all 14 measured coefficients, typically by a third."}, "notes": ["BoltzTraP2 interpolated the bands from 233 k-points that symmetry leaves distinct, and misses further points near the edges by about 1 meV.", "Each mass is that of one parabolic band with as many holes and the same conductivity or Seebeck coefficient.", "The values without an axis are for grains of all orientations side by side.", "While one sign of carrier conducts, the coefficient depends on how the relaxation time changes with energy, and not on its length. The second set of values has scattering in proportion to the density of states, which in doped crystals missed measurements by more, nearly always falling short, and sometimes had the wrong sign.", "Doping only moves the Fermi level in the static crystal's bands, which is crude at 10²¹ per cm³. Phonon drag and polarons are left out, and whether the crystal can be so doped or so heated isn't calculated.", "The remaining notes are on the crystal's structure and ground state.", "The gap in r²SCAN+rVV10 is typically 20 to 30% too narrow, by our tests.", "With spin–orbit coupling a gap in r²SCAN+rVV10 is usually too narrow, so it needn't be nearer the real one than the gap without."], "caution": "Some of these results are doubtful; see the notes after them.", "values": {"net_doping_per_cm3": [1e+18, 1e+19, 1e+20, 1e+21], "seebeck_coefficient_microvolt_per_K": {"300 K": [458, 269, 124, 36], "600 K": [581, 385, 204, 72], "900 K": [647, 449, 259, 103]}, "seebeck_coefficient_with_scattering_by_density_of_states_microvolt_per_K": {"300 K": [373, 187, 63, 8], "600 K": [490, 295, 128, 21], "900 K": [558, 362, 178, 37]}, "seebeck_coefficient_by_axis_microvolt_per_K": {"a": {"300 K": [458, 268, 123, 36], "600 K": [580, 384, 202, 71], "900 K": [645, 448, 257, 102]}, "c": {"300 K": [460, 272, 129, 38], "600 K": [588, 392, 211, 74], "900 K": [654, 456, 265, 105]}}, "conductivity_over_relaxation_time_1e18_per_ohm_m_s": {"300 K": [0.044, 0.43, 4.0, 32], "600 K": [0.039, 0.39, 3.8, 30], "900 K": [0.036, 0.35, 3.4, 28]}, "conductivity_over_relaxation_time_by_axis_1e18_per_ohm_m_s": {"a": {"300 K": [0.055, 0.54, 5.0, 39], "600 K": [0.049, 0.49, 4.7, 37], "900 K": [0.045, 0.44, 4.3, 35]}, "c": {"300 K": [0.02, 0.2, 1.9, 17], "600 K": [0.019, 0.19, 1.8, 16], "900 K": [0.018, 0.18, 1.7, 15]}}, "undoped_seebeck_coefficient_microvolt_per_K": {"900 K": -277}, "undoped_seebeck_coefficient_with_scattering_by_density_of_states_microvolt_per_K": {"900 K": 42}, "undoped_seebeck_coefficient_by_axis_microvolt_per_K": {"a": {"900 K": -180}, "c": {"900 K": -581}}, "undoped_conductivity_over_relaxation_time_1e18_per_ohm_m_s": {"900 K": 9.8e-05}, "undoped_conductivity_over_relaxation_time_by_axis_1e18_per_ohm_m_s": {"a": {"900 K": 0.00011}, "c": {"900 K": 7e-05}}, "undoped_carriers_of_each_sign_per_cm3": {"900 K": 1100000000000000.0}, "fermi_level_below_the_valence_band_top_eV": {"300 K": [-0.07, 0.0, 0.09, 0.32], "600 K": [-0.2, -0.08, 0.06, 0.3], "900 K": [-0.37, -0.19, 0.0, 0.28]}, "conductivity_mass_in_electron_masses": {"300 K": [0.65, 0.66, 0.71, 0.89], "600 K": [0.72, 0.72, 0.75, 0.93], "900 K": [0.79, 0.8, 0.82, 1.0]}, "seebeck_mass_in_electron_masses": {"300 K": [0.76, 0.79, 1.0, 1.2], "600 K": [0.99, 1.0, 1.1, 1.2], "900 K": [1.1, 1.1, 1.1, 1.2]}, "highest_power_factor_over_relaxation_time_1e10_W_per_m_K2_s": {"300 K": 6.4, "600 K": 19, "900 K": 32}, "doping_at_that_power_factor_per_cm3": {"300 K": 2e+20, "600 K": 3e+20, "900 K": 5e+20}, "seebeck_coefficient_at_that_power_factor_microvolt_per_K": {"300 K": 98, "600 K": 128, "900 K": 143}, "with_a_coefficient_of_at_least_100_microvolt_per_K": {"highest_power_factor_over_relaxation_time_1e10_W_per_m_K2_s": {"300 K": 6.4}, "doping_at_that_power_factor_per_cm3": {"300 K": 2e+20}, "seebeck_coefficient_at_that_power_factor_microvolt_per_K": {"300 K": 102}}, "gap_of_these_bands_eV": 1.84}, "structure": {"cell": {"a": 6.282, "c": 5.144}, "sites": [["Cs", "1a", 0, 0, 0], ["Au", "3f", 0.5, 0, 0.5], ["Se", "2d", "1/3", "2/3", 0.1796]], "relaxed_in": "r²SCAN+rVV10", "starting_structure": "a measured one from the Crystallography Open Database"}, "ground_state": {"method": "r²SCAN+rVV10", "program": "dft", "energy_above_hull_meV_per_atom": 0, "magnetic_order": "none"}, "notes_on_the_results": {"notes": ["The bands have a gap of 1.84 eV, against a gap of 2.01 eV without spin–orbit coupling.", "Within 0.3 eV of their top, the valence bands have maxima at A (one valley) and at A (one valley, 0.08 eV lower). Valleys with a barrier of under 15 meV between them count as one.", "The undoped values hang on the gap, and the coefficient above all on the assumption that electrons and holes have the same relaxation time. At 900 K the two sets disagree even in its sign, so the bands alone don't settle it. At 900 K they hold only for a perfect crystal, since a real one's defects can outnumber so few carriers. At 900 K the coefficient can be tens of μV/K off, since the sums count no state over 18 kT from the Fermi level. At 300 and 600 K the gap is too wide for the sums to give them.", "The highest power factor is sought among the dopings of 10¹⁷ to 10²¹ per cm³ that give the coefficient the carriers' own sign, and leave the Fermi level within 0.5 eV of the gap. At 300 K its coefficient is under 100 μV/K in size, so the carriers' own conduction of heat would leave a poor thermoelectric."]}, "run_times": {"this_property": ["r²SCAN single point, 2 runs (6 atoms): 10 s (80 k-points) and 11 s (243 k-points) on 4 vCPUs (AMD EPYC).", "r²SCAN single point with band energies, 4 runs (6 atoms, 80 k-points): from 6 s (bands at 6 k-points) to 11 s (bands at 52 k-points) on 4 vCPUs (AMD EPYC), summing to 33 s.", "r²SCAN+SOC single point with band energies, 3 runs (6 atoms, 80 k-points): from 10 s (bands at 31 k-points) to 20 s (bands at 108 k-points) on 16 vCPUs (AMD EPYC), summing to 50 s.", "BoltzTraP2, band interpolation and Boltzmann transport (6 atoms, 5 bands, 233 irreducible k-points): 6 s on 4 vCPUs (Intel Xeon).", "BoltzTraP2, band interpolation and search for valleys (6 atoms, 5 bands, 233 irreducible k-points): 3 s on 4 vCPUs (AMD EPYC).", "Together these used 18 vCPU-minutes."]}}